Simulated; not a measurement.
{"formula": "ScPdGe", "space_group": "Pnma", "property": "optical response and colour of a metal", "method": {"name": "r²SCAN", "program": "dft", "known_error": "In our tests on 21 metals, its reflectance near 633 nm missed the measured one by 4 percentage points in the median, but by 19 to 28 in copper, TiN and AuAl₂, and in an earlier test by 38 in VN."}, "notes": ["The spectrum is that of independent particles, without local fields or spin–orbit coupling. The free electrons' damping isn't calculated, but taken as 0.1 eV. The transitions between bands are smeared by 0.1 eV, and their lifetimes, which would smooth peaks and dips, are left out.", "A reflectance is a flat surface's at normal incidence, and the colour is that of its mirror reflection in daylight. They and ε are means over polarisations. The film is free-standing and has that mean ε, and the sunlight is AM1.5G. The sphere is far smaller than the wavelength, and a value for a range is a mean over photon energy.", "The lowest plasmon is taken as the first energy at which ε₁ rises through zero with an ε₂ under 2, or under 5 if that zero is sharp. The strongest peak of energy loss can lie far higher. Over 8 eV ε₁ often grazes zero, so the plasmon can be many eV wide, and another zero could have counted. Its energy hasn't been tested against measurement."], "structure": {"cell": {"a": 6.61, "b": 4.102, "c": 7.626}, "sites": [["Sc", "4c", 0.015, 0.25, 0.1948], ["Pd", "4c", 0.168, 0.25, 0.5721], ["Ge", "4c", 0.2732, 0.25, 0.8905]], "relaxed_in": "r²SCAN", "starting_structure": "a calculated one from the Alexandria database"}, "values": {"unscreened_plasma_energy_of_free_electrons_eV": 3.18, "least_unscreened_plasma_energy_over_polarisations_eV": 2.6, "polarisation_of_plasmon_and_onset": "along b", "lowest_plasmon_eV": 15.6, "interband_onset_eV": null, "reflectance_percent": {"450 nm": 46, "550 nm": 46, "633 nm": 49, "650 nm": 50}, "permittivity_at_633_nm": {"ε1": 2.9, "ε2": 17}, "interband_ε2": {"0.5 eV": 37, "0.75 eV": 20, "1 eV": 23, "1.25 eV": 27, "1.5 eV": 20, "2 eV": 16, "3 eV": 10, "5 eV": 8.6}, "colour_CIELAB": {"L*": 74, "a*": 1, "b*": 1, "C*": 1}, "sunlight_absorbed_by_an_opaque_piece_percent": 49, "daylight_through_a_10_nm_film_percent": 28, "width_of_hyperbolic_range_eV": 0.0, "absorption_of_a_small_sphere_in_water_um2_per_um3": {"400 to 700 nm": 16, "700 to 1350 nm": 5.6}, "mean_interband_ε2_from_800_to_2500_nm": 24}, "ground_state": {"method": "r²SCAN", "program": "dft", "energy_above_hull_meV_per_atom": 15, "magnetic_order": "none"}, "notes_on_the_results": {"notes": ["The free electrons' plasma energy is 3.18 eV (2.6 along a, 4.0 along b and 2.7 along c). The plasmon is given for light polarised along b, where the crystal conducts best. That polarisation's ε₁ first rises through zero at 0.84 eV, but with an ε₂ of 18 that is too damped to count as a plasmon. The lowest zero that is sharp, or has little loss, is the plasmon at 15.60 eV.", "Up to 8 eV, the mean ε₂ of the transitions between bands has a local peak of 27 at 1.2 eV. For light polarised along b, the ε₂ of the transitions between bands is already over 1 at 0.3 eV, the lowest energy that is looked at, so no onset is given. A clear window, in which it stays under 1 just above the plasmon, is looked for only where the plasmon lies under 5 eV.", "At 633 nm, by axis, ε is −1.1 + 14i along a, 1.4 + 17i along b and 8.5 + 18i along c. Depending on the polarisation, it reflects 50% along a, 50% along b and 47% along c, a contrast of 2 points by the unrounded values.", "The absorption of a small sphere of it in water has no strong, clear peak between 0.5 and 5 eV, but rises to 55 μm² per μm³ by 5 eV. The sphere's plasmon needs ε₁ near −3.5 and a small ε₂.", "From 3.96 eV to 4.53 eV, ε₁ is negative for one polarisation and positive for another, and that is the widest of several such stretches. But to count as hyperbolic it has to be larger in size than ε₂ in both, and no such range is 0.05 eV wide. Within that stretch it comes nearest at 4.12 eV, where ε is −1.4 + 12i along a, 1.3 + 12i along b and 0.14 + 9.7i along c.", "The remaining notes are on the crystal's structure and ground state.", "The crystal lies 15 meV per atom above another structure of this formula, one from the Materials Project in space group P-62m."]}, "run_times": {"this_property": ["r²SCAN single point with independent-particle optics (12 atoms, 320 k-points, 160-point k-mesh for the optics, 190 bands, k·p interpolation between the k-points): 2.4 min on 4 vCPUs (AMD EPYC)."]}}